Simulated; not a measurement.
{"property": "how strain changes a hop's barrier", "host": "monoclinic HfO2", "formula": "HfO2", "defect": "N on a site of O paired with a vacancy of O", "symbol": "N_O–v_O", "method": "Plane-wave PAW DFT, in a supercell of 144 sites with one k-point away from Γ, Gaussian smearing of 0.01 eV and no symmetry, at 0 K and without vibrations, dispersion or spin–orbit coupling. The starts are the lowest form and the highest saddle of the lowest path for long-range travel that a search with elastic bands had found in r²SCAN, without strain and with an older build. That path keeps the vacancy within 4.2 Å of the guest. r²SCAN relaxed the atoms to 0.005 eV/Å without strain, and to 0.01 at each strain of the series. The saddle, to twice those forces, came from a minimum-mode search that tested its curvature and order once but not its ends, and was mostly followed by relaxations across that mode and our own Newton steps along it. HSE06 and PBEsol each moved the atoms again, without strain. Each method has its own lattice and elastic constants, and its cutoff's middle is 570 eV in r²SCAN, 510 eV in HSE06 and 510 eV in PBEsol. Each relaxed cell was searched for lower electronic states. A strained one starts from the unstrained structure and magnetic order, so another form may come lower under strain. Dipoles come from the stress less the perfect supercell's, averaged over the defect's own symmetry. Charged formation energies have Kumagai and Oba's correction, with r²SCAN's static permittivity and its slope in the strain. Their dipoles take the band edge's own slope, in place of the program's estimated offset. A barrier is a plain difference of energies.", "known_error": "This kind missed its check against measurements. The main methods missed five measured migration volumes, all small, by 93% of their mean size on average. Only one was in a host with a gap, germanium, where r²SCAN has the right sign but over twice the size. No saddle's anisotropy was checked. A migration volume can depend on the supercell's size, mostly in oxides and Ge. In r²SCAN a larger supercell changed 13 of 77 migration volumes by over 10% and 0.5 Å³, with a median of 19% among those. Ten of them were among the 32 in oxides, and two among the five in Ge.", "definitions": "Strain and stress are positive in tension. The conventional cell's a lies along x and its b in the plane of x and y, and tensors are listed as xx, yy, zz, yz, xz and xy. The elastic dipole is minus the formation energy's slope in the strain, with the atoms' chemical potentials fixed. The relaxation volume is that energy's slope in the pressure, where 1 Å³ is 6.24 meV/GPa. It's the crystal's change of volume at a fixed number of sites. An atom's listed neighbours are only its nearest, and may leave out bonds that are over about a tenth longer. So these volumes and the series leave out the new site that a vacancy's atom may take elsewhere, which its formation volume and enthalpy would include. A charged defect's values depend on where its electrons go, and have the Fermi level tied to the valence band's top unless they name the conduction band. Where a strain splits either edge, dipoles and slopes take its mean. The barrier is the saddle's energy over the lowest form's, which needn't lie beside it, and leaves out the defect's formation. The migration dipole is the saddle's less the mean over the lowest form's orientations, and a positive migration volume means that pressure raises the barrier. Under biaxial strain the crystal is a film on the named plane with a free face, and under uniaxial stress a bar along the named direction with free sides, both by linear elasticity.", "notes": ["Another form lay within 0.15 eV of the lowest, and could fall below it under strain.", "Another path's top lay within 0.15 eV of this saddle, and could come lower under strain.", "This charge needn't be the stable one at a given Fermi level.", "Without strain, one such path runs only along one line, or any equivalent one, and the search found none as low that spreads further."], "host_crystal": {"space_group": "P2_1/c", "a_b_c_Å": {"r²SCAN": [5.113, 5.182, 5.295], "HSE06": [5.127, 5.174, 5.302], "PBEsol": [5.096, 5.177, 5.271]}, "β_in_r²SCAN_degrees": 99.5, "volume_per_atom_Å3": {"r²SCAN": 11.53, "HSE06": 11.56, "PBEsol": 11.43}, "bulk_modulus_GPa": {"r²SCAN": 195, "HSE06": 209, "PBEsol": 185}, "elastic_constants_in_r²SCAN_GPa": {"C11": 346, "C12": 180, "C13": 97, "C15": 48, "C22": 431, "C23": 173, "C25": -9, "C33": 280, "C35": 8, "C44": 96, "C46": -11, "C55": 100, "C66": 142}, "band_gap_eV": {"r²SCAN": 4.59, "HSE06": 5.72, "PBEsol": 3.97}, "gap_under_pressure_meV_per_GPa": {"r²SCAN": 5.4, "HSE06": 0.4, "PBEsol": 9.3}}, "lowest_form": {"charge": -1, "net_spin_μB": 0, "structure_in_r²SCAN": {"point_group_within_0.1_Å": "1", "in_words": "One N has 4 Hf at 2.08 to 2.19 Å, and lies on a site of O, which in the perfect crystal has 4 neighbours at a mean 2.20 Å. A site of O, which in the perfect crystal has 4 neighbours at a mean 2.20 Å, is empty, with 4 Hf at 2.12 to 2.23 Å from its middle.", "nearest_atoms_Å": ["N 0.23 1.23 0.09", "Hf 0.89 -0.16 1.50", "Hf -0.83 0.26 -1.48", "Hf -1.28 2.36 1.07", "Hf 1.32 -2.32 -1.07", "Hf 1.30 2.77 -1.04", "Hf -1.31 -2.77 1.10"]}, "Bader_charges_and_volumes_in_r²SCAN": "N -1.79 e and 13.7 Å³; the perfect host's Hf +2.73 e and 9.8 Å³; the perfect host's O -1.36 e and 12.4 Å³", "elastic_dipole_eV": {"r²SCAN": [4.8, -1.5, -0.5, -0.2, -0.2, -0.1], "HSE06": [4.5, -1.3, -1.3, -0.2, -0.2, 0.0], "PBEsol": [4.6, -1.8, 0.0, -0.1, -0.2, -0.1]}, "relaxation_volume_Å3": {"r²SCAN": 1.4, "HSE06": 0.8, "PBEsol": 1.7}, "relaxation_volume_with_the_Fermi_level_at_the_conduction_band_Å3": {"r²SCAN": 0.5, "HSE06": 0.7, "PBEsol": 0.2}}, "saddle": {"charge": -1, "net_spin_μB": 0, "structure_in_r²SCAN": {"point_group_within_0.1_Å": "1", "in_words": "One N has 3 Hf at 1.99 to 2.04 Å, and lies on a site of O, which in the perfect crystal has 3 neighbours at a mean 2.08 Å. One O lies between the sites, with 1 Hf at 1.91 Å and 1 Hf at 2.18 Å. A site of O, which in the perfect crystal has 3 neighbours at a mean 2.08 Å, is empty, with 2 Hf at 1.82 to 1.92 Å and 1 Hf at 2.21 Å from its middle. A site of O, which in the perfect crystal has 3 neighbours at a mean 2.08 Å, is empty, with 3 Hf at 2.12 to 2.24 Å from its middle.", "nearest_atoms_Å": ["N -0.47 -1.71 1.51", "O -0.10 0.70 -0.27", "Hf -1.01 2.68 -0.40", "Hf 1.72 0.42 -0.80", "Hf -1.54 -0.16 2.16", "Hf 1.26 -2.69 1.75", "Hf -1.22 -2.37 -0.27", "Hf 1.36 2.47 1.82", "Hf -0.77 -0.07 -3.09"]}, "Bader_charges_and_volumes_in_r²SCAN": "N -1.67 e and 14.1 Å³; O -1.43 e and 14.3 Å³", "elastic_dipole_eV": {"r²SCAN": [5.0, -3.1, -2.9, 0.1, 3.2, 2.1], "HSE06": [4.8, -2.3, -3.8, 0.1, 3.4, 2.2], "PBEsol": [4.5, -4.6, -2.8, -0.1, 3.0, 2.0]}, "relaxation_volume_Å3": {"r²SCAN": -0.3, "HSE06": -0.6, "PBEsol": -0.5}, "relaxation_volume_with_the_Fermi_level_at_the_conduction_band_Å3": {"r²SCAN": -1.1, "HSE06": -0.6, "PBEsol": -2.0}}, "hop": {"largest_moves_between_its_ends": "O by (-0.5, -2.5, -1.0) Å", "barrier_eV": {"r²SCAN": 3.25, "HSE06": 3.44, "PBEsol": 2.93}, "migration_dipole_eV": {"r²SCAN": [0.3, -1.6, -2.3, 0.1, 3.3, 2.1], "HSE06": [0.4, -0.9, -2.5, 0.1, 3.5, 2.2], "PBEsol": [-0.1, -2.7, -2.8, -0.1, 3.2, 2.0]}, "migration_volume_Å3": {"r²SCAN": -1.6, "HSE06": -1.4, "PBEsol": -2.2}, "slopes_of_the_barrier": {"meV_per_%_of_biaxial_strain": {"(0 0 1)": {"r²SCAN": 2, "HSE06": -5, "PBEsol": 12}}, "meV_per_%_of_strain_under_uniaxial_stress": {"[1 0 0]": {"r²SCAN": 6, "HSE06": 6, "PBEsol": 5}}}, "classical_rates_with_an_assumed_prefactor_of_1e13_per_s": {"at_400_°C": {"log10_of_hops_per_s": {"r²SCAN": -11.4, "HSE06": -12.7, "PBEsol": -8.9}, "factor_at_1_GPa_of_pressure": {"r²SCAN": 1.2, "HSE06": 1.2, "PBEsol": 1.3}, "range_of_the_methods_in_decades": 3.8}, "at_1000_°C": {"log10_of_hops_per_s": {"r²SCAN": 0.1, "HSE06": -0.6, "PBEsol": 1.4}, "factor_at_1_GPa_of_pressure": {"r²SCAN": 1.1, "HSE06": 1.1, "PBEsol": 1.1}, "range_of_the_methods_in_decades": 2.0}}}, "agreement_of_the_methods": "Each of the defect's volumes and slopes has 3 methods. Of the 5 that aren't close to zero, they differ on the sign of 1 (the biaxial slope for the barrier on (0 0 1)), and their range is a median 68% of the largest size.", "series_in_r²SCAN": {"hydrostatic_pressure": {"volume_change_%": [-1.5, 0.0, 1.5], "pressure_GPa": [2.81, 0.0, -3.03], "lowest_form": {"mean_distance_from_N_to_its_4_nearest_Hf_Å": [2.124, 2.135, 2.145], "mean_distance_from_an_empty_site_of_O_to_its_neighbours_Å": [2.162, 2.177, 2.193]}, "saddle": {"mean_distance_from_N_to_its_3_nearest_Hf_Å": [2.015, 2.015, 2.017], "mean_distance_from_an_empty_site_of_O_to_its_neighbours_less_any_that_has_left_its_site_Å": [2.075, 2.081, 2.089]}, "barrier_eV": [3.23, 3.254, 3.284]}, "biaxial_strain_on_(0 0 1)": {"strain_%": [-2.0, -1.0, 0.0, 1.0, 2.0], "stress_GPa": [-8.93, -4.41, 0.0, 4.25, 8.31], "volume_change_per_unit_strain": 1.05, "lowest_form": {"mean_distance_from_N_to_its_4_nearest_Hf_Å": [2.124, 2.129, 2.135, 2.14, 2.146], "mean_distance_from_an_empty_site_of_O_to_its_neighbours_Å": [2.157, 2.166, 2.177, 2.188, 2.199]}, "saddle": {"mean_distance_from_N_to_its_3_nearest_Hf_Å": [2.002, 2.009, 2.015, 2.022, 2.028], "mean_distance_from_an_empty_site_of_O_to_its_neighbours_less_any_that_has_left_its_site_Å": [2.055, 2.068, 2.081, 2.095, 2.109]}, "barrier_eV": [3.233, 3.247, 3.254, 3.248, 3.227]}, "uniaxial_stress_along_[1 0 0]": {"strain_%": [-1.0, 0.0, 1.0], "stress_GPa": [-2.36, 0.0, 2.48], "volume_change_per_unit_strain": 0.52, "lowest_form": {"mean_distance_from_N_to_its_4_nearest_Hf_Å": [2.132, 2.135, 2.137], "mean_distance_from_an_empty_site_of_O_to_its_neighbours_Å": [2.174, 2.177, 2.181]}, "saddle": {"mean_distance_from_N_to_its_3_nearest_Hf_Å": [2.016, 2.015, 2.015], "mean_distance_from_an_empty_site_of_O_to_its_neighbours_less_any_that_has_left_its_site_Å": [2.083, 2.081, 2.08]}, "barrier_eV": [3.248, 3.254, 3.259]}}, "run_times": ["r²SCAN relaxation and search for lower states of the perfect supercell, in the DFT code (144 atoms): 178 s on 16 vCPUs (AMD EPYC).", "r²SCAN relaxation and search for lower states, in the DFT code (143 atoms): 484 s on 16 vCPUs (AMD EPYC).", "r²SCAN relaxations and searches for lower states under strain of the perfect supercell, in the DFT code, 3 runs (144 atoms): 237 to 475 s each on 16 vCPUs (AMD EPYC).", "r²SCAN relaxations and searches for lower states under strain, in the DFT code (143 atoms): 3,599 s on 16 vCPUs (Intel Xeon).", "r²SCAN saddle search and search for lower states, in the DFT code (143 atoms): 1,579 s on 16 vCPUs (AMD EPYC).", "r²SCAN saddle searches and searches for lower states under strain, in the DFT code (143 atoms): 6,963 s on 16 vCPUs (AMD EPYC).", "HSE06 relaxation and search for lower states of the perfect supercell, in the DFT code (144 atoms): 42 s on one H200.", "HSE06 relaxation and search for lower states, in the DFT code (143 atoms): 47 s on one H200.", "HSE06 saddle search and search for lower states, in the DFT code (143 atoms): 81 s on one H200.", "PBEsol relaxation and search for lower states of the perfect supercell, in the DFT code (144 atoms): 105 s on 8 vCPUs (AMD EPYC).", "PBEsol relaxation and search for lower states, in the DFT code (143 atoms): 157 s on 8 vCPUs (AMD EPYC).", "PBEsol saddle search and search for lower states, in the DFT code (143 atoms): 607 s on 8 vCPUs (AMD EPYC)."]}